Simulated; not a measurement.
{"formula": "CuCrAsO6", "space_group": "P4_2nm", "property": "refractive index and optical absorption", "method": {"name": "r²SCAN+U by independent particles, moved to HSE06's gap, without excitons, local fields, phonons or spin–orbit coupling", "program": "dft", "known_error": "We have no test on magnets, and in our tests on 54 other crystals with direct gaps over 1.2 eV, it missed the refractive index measured below the gap by 3% on average."}, "notes": ["HSE06 can hold up moments and open a false gap in a compound that is really a metal, as many with one d electron or a mixed valence are.", "The onsets share the error of HSE06's gap. In our tests on 44 magnetic insulators of 3d metals, HSE06 missed the measured gap, mostly an edge of absorption, by 0.7 eV on average, and was usually too wide.", "Coordinates of k are in the reciprocal axes of the conventional cell.", "The remaining notes are on the crystal's structure and ground state.", "r²SCAN binds monovalent Cu in oxides too weakly against divalent Cu and the metal, by about 0.1 eV for each Cu atom in our test against measurement. So it makes Cu₂O unstable against CuO and Cu, though the real one is stable.", "r²SCAN+U can choose the wrong magnetic order, or give one to a crystal that really has none."], "caution": "Some of these results are doubtful; see the notes after them.", "values": {"refractive_index_at_long_wavelengths": 2.97, "electronic_permittivity": 8.82, "refractive_index_at_589_nm": 2.87, "refractive_index_at_589_nm_by_polarisation": {"across c": 2.89, "along c": 2.83}, "birefringence_at_long_wavelengths": 0.002, "birefringence_at_589_nm": 0.063, "abbe_number": null, "onset_of_direct_absorption_at_1_per_μm_eV": 1.6, "onset_above_band_gap_eV": 0.11, "onset_of_direct_absorption_at_10_per_μm_eV": 1.69, "direct_absorption_at_589_nm_per_μm": 17, "efficiency_of_an_ideal_solar_cell_0.5_μm_thick_by_direct_absorption_percent": 27.9}, "structure": {"cell": {"a": 4.4, "c": 8.709}, "sites": [["Cu", "2a", 0, 0, 0], ["Cr", "2a", 0, 0, 0.3314], ["As", "2a", 0, 0, 0.6649], ["O", "4c", 0.1879, 0.1879, 0.5039], ["O", "4c", 0.1968, 0.1968, 0.8232], ["O", "4c", 0.2065, 0.2065, 0.1705]], "relaxed_in": "r²SCAN+U (U = 1 eV on Cr)", "starting_structure": "a calculated one from the Alexandria database"}, "ground_state": {"method": "r²SCAN+U", "program": "dft", "energy_above_hull_meV_per_atom": 51, "magnetic_order": "ferrimagnetic"}, "notes_on_the_results": {"notes": ["Every transition is moved up by 1.28 eV, which makes the least direct gap 1.59 eV, as in HSE06. The band gap in HSE06 is 1.49 eV, and without phonons nothing is absorbed between the two.", "The transition across r²SCAN+U's least direct gap, at a point near k = (0, 0, 0.19), is weak: its Kane energy 2|p|²/m is 0.02 eV, as a mean over polarisations (0.03 across c and 0.00 along c). That is summed over the 2 transitions within about 0.03 eV of the lowest. The first transition at that point whose mean Kane energy is 1 eV or more lies 2.67 eV higher. But absorption is strong just above that gap, so the transition across the least direct gap doesn't describe the edge.", "Some polarisation reaches 1 per μm at 1.60 eV, and at 1.69 eV all of them do, a spread of 0.10 eV. By axis, it is first reached at 1.60 eV across c and 1.69 eV along c.", "Up to 9 eV, the mean ε₂, smoothed by 0.1 eV, has peaks of 8.8 at 1.9 eV, 9.1 at 2.7 eV and 5.4 at 5.1 eV.", "Light of 589 nm lies above the direct gap, so the index there is the real part of a complex one, which we haven't tested and which can change fast with the wavelength. The mean index doesn't rise from 656 nm to 486, where it is 3.61 and 3.40, so it has no Abbe number.", "Sunlight (AM1.5G) offers 29.3 mA/cm² above the band gap of 1.49 eV, of which a film 500 nm thick on a mirror, with no reflection at its front, absorbs 25.4 by direct transitions. With only the radiative loss of a perfect absorber with that gap, a film's efficiency would be 27.9%. That is as uncertain as the absorption near the edge.", "The shift exceeds the gap that it corrects, so the strength of the absorption near the edge is uncertain. Where that absorption is strong, the index is uncertain too, even at long wavelengths. In a magnet one shift for all transitions is crude, and those within an ion's own shell, which colour many such crystals, are missing.", "The remaining notes are on the crystal's structure and ground state.", "The crystal has moments on Cu, which has no U, and in our tests on such compounds so narrow a gap in r²SCAN+U was typically a seventh of HSE06's."]}, "run_times": {"this_property": ["HSE06 single point with band energies (18 atoms, 75 k-points, bands at 9 k-points, spin-polarised): 62 s on 16 vCPUs (AMD EPYC).", "r²SCAN+U single point with independent-particle optics (18 atoms, 288 k-points, 144-point k-mesh for the optics, 137 bands, k·p interpolation between the k-points, spin-polarised): 45 s on 16 vCPUs (AMD EPYC).", "r²SCAN+U single point with independent-particle optics (18 atoms, 288 k-points, 1 k-point for the optics, 31 empty bands, spin-polarised): 51 s on 16 vCPUs (AMD EPYC).", "Together these used 42 vCPU-minutes."]}}